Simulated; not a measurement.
{"formula": "CaBiTaO5", "space_group": "Pbca", "property": "band gap", "method": {"name": "HSE06, without phonons or spin–orbit coupling, but for the values that name the coupling", "program": "dft"}, "notes": ["HSE06's band edges were sought on its k-mesh, at points where the ground state's bands lie at or near their edges, and where its own levels pointed to a narrower gap. So a place that symmetry doesn't fix is usually taken from those bands, and is only rough.", "The change that spin–orbit coupling makes to the gap is from HSE06 made self-consistent with it.", "HSE06's band edges weren't searched for again with the coupling, so its gap with that may really be narrower.", "Coordinates of k are in the reciprocal axes of the conventional cell."], "caution": "The crystal's structure or ground state is in some doubt; see the notes after the results.", "values": {"band_gap_eV": 4.33, "gap_type": "indirect", "valence_top_at": "near k = (0.3, 0, 0)", "conduction_bottom_at": "Γ", "least_direct_gap_eV": 4.36, "least_direct_gap_at": "Γ", "band_gap_with_spin_orbit_eV": 4.03, "gap_type_with_spin_orbit": "indirect, but nearly direct", "least_direct_gap_with_spin_orbit_eV": 4.04}, "structure": {"cell": {"a": 5.482, "b": 16.082, "c": 10.413}, "sites": [["Ca", "8c", 0.0257, 0.069, 0.1342], ["Bi", "8c", 0.0431, 0.7434, 0.145], ["Ta", "8c", 0.0313, 0.5748, 0.8825], ["O", "8c", 0.0911, 0.1758, 0.6918], ["O", "8c", 0.222, 0.6387, -0.0047], ["O", "8c", 0.2158, 0.031, 0.5084], ["O", "8c", 0.2534, 0.5232, 0.7646], ["O", "8c", 0.2461, 0.6683, 0.2761]], "relaxed_in": "r²SCAN", "starting_structure": "a calculated one from the Alexandria database"}, "ground_state": {"method": "r²SCAN", "program": "dft", "energy_above_hull_meV_per_atom": 30, "band_gap_eV": 3.58, "band_gap_with_spin_orbit_eV": 3.27, "magnetic_order": "none"}, "notes_on_the_results": {"notes": ["The remaining notes are on the crystal's structure and ground state.", "The ground state's band edges weren't searched for again with spin–orbit coupling, so its gap with that may be too wide."], "on_the_method": {"known_error": "In our tests on 35 oxides of early transition metals to which it gave over 4 eV, HSE06's gap was always wider than the measured one, mostly an edge of absorption, by 1.0 eV on average."}}, "run_times": {"this_property": ["HSE06 single point with band energies, 2 runs (64 atoms, 6 k-points): 36 s (bands at 1 k-point) and 58 s (bands at 7 k-points) on 32 vCPUs (Intel Xeon).", "HSE06+SOC single point with band energies (64 atoms, 6 k-points, bands at 1 k-point): 4.9 min on 32 vCPUs (Intel Xeon).", "Together these used 3.4 vCPU-hours."]}}